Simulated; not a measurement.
{"formula": "CaBiIrO6", "space_group": "P-31c", "property": "Bader charges", "method": {"name": "r²SCAN, with Bader's analysis of the density", "program": "our DFT code", "known_error": "In our tests on over 100 crystals, our DFT code's and VASP's mean charges of an element differed by 0.01 e in the median, and by about 0.3 e at most, in perchlorates, where our DFT code's match a calculation with all the electrons."}, "notes": ["A Bader charge is not an oxidation state: in a salt it's usually smaller, and in an alloy it also counts how the atoms share the space.", "Our own script averages the atoms' charges, and gives any maximum of the density on a bond between two like atoms of a non-metal or metalloid to those atoms.", "Electrons between the atoms, as in an electride, count as an atom's unless the density has a maximum there.", "The values leave out spin–orbit coupling.", "The remaining notes are on the crystal's structure and ground state.", "Without a U, r²SCAN can turn an insulating oxide or halide with moments into a metal.", "The magnetic orders were compared without spin–orbit coupling, which is strong on Ir, and can change which is lowest.", "r²SCAN can give a metal moments that are too large, or that the real one lacks, and can choose the wrong order."], "caution": "The crystal's structure or ground state is in some doubt; see the notes after the results.", "values": {"mean_charges_e": {"Ca": 1.6, "Bi": 2.17, "Ir": 2.31, "O": -1.01}, "mean_basin_volumes_Å3": {"Ca": 11.3, "Bi": 17.0, "Ir": 10.5, "O": 13.4}}, "structure": {"cell": {"a": 5.536, "c": 8.996}, "sites": [["Ca", "2c", "1/3", "2/3", 0.25], ["Bi", "2b", 0, 0, 0], ["Ir", "2d", "2/3", "1/3", 0.25], ["O", "12i", 0.0494, 0.3801, 0.6293]], "relaxed_in": "r²SCAN", "starting_structure": "a calculated one from the Alexandria database"}, "ground_state": {"method": "r²SCAN", "program": "our DFT code", "energy_above_hull_meV_per_atom": 101, "magnetic_order": "antiferromagnetic"}, "notes_on_the_results": {"notes": ["The remaining notes are on the crystal's structure and ground state.", "In its magnetic order, a distortion shifts atoms by up to 0.01 Å, which is averaged out in the structure that is given."]}, "run_times": {"this_property": ["Our DFT code, r²SCAN single point with Bader charges (36 atoms, 300 k-points, spin-polarised): 3.1 min on 16 vCPUs (AMD EPYC)."]}}